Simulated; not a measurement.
{"what": "Modifying a surface, as before an etch: added H, on bare cubic TaN(100)", "coverage": "1 H atom in the cell, which is 1.3 per nm², or 1/8 for each (1×1) cell of the unreconstructed face", "series": "The coverage changes, through 1, 2, 4, 6, 8, 12 and 16 in the cell.", "method": "Plane-wave PAW DFT in our DFT code, with a smooth cutoff centred on 570 eV, a shifted 4×4 mesh, a dipole correction, and Gaussian smearing of 0.2 eV, extrapolated to zero. Slabs and gases were relaxed in r²SCAN+rVV10. RPBE and rev-vdW-DF2 are single points on the r²SCAN+rVV10 structures and lattice, and of those only rev-vdW-DF2 has dispersion. The cell keeps the untreated lattice, so a modified layer can be strained. Energies have no zero-point, thermal or spin–orbit terms, and none is a barrier. Each slab's energy had a search for lower electronic states, spin-polarised ones included. Each gas is the lowest of a few shapes, in each functional's own lowest spin, which needn't be the measured ground state.", "starting_surface": "Ta₃₂N₃₂, over 77.0 Å². The slab was cut from the bulk crystal, with 4 atomic layers. The lowest 2 are held at the bulk's places.", "search": "Basin hopping with short anneals, on the learned potentials PET-MAD-XS and PET-MAD-S (1.6), which have no spin, tried 5,511 structures, with the added atoms on the surface, in its bonds and beneath it. The lowest structures with other added elements were also tried here, first on a learned potential. The surface's own atoms could move, but none was added or lost. A structure didn't count if a molecule had come off (but for a hydride that hydrogen bonds hold), if two like added atoms had bonded, if one lay among the held atoms, or if it stood over 6 Å above the starting top. DFT calculated 2 of them and relaxed 2, with PET-MAD-S choosing the optimiser's steps. DFT ranked them without spin, apart from the few that had a search for lower states. The lowest in this cell needn't be the real surface's form, nor one that it can reach.", "known_errors": "This surface's values haven't been checked against measurements. On elemental metals, r²SCAN+rVV10 overbound 14 measured adatoms by a mean 12% of their bonds (0.41 eV), and RPBE erred by 5%. Against nine measured enthalpies of reactions among main-group gases, the bare electronic energies were off by a mean 2% (0.16 eV) in r²SCAN+rVV10, 8% in RPBE, 5% in rev-vdW-DF2 and 2% in HSE06. Against four of tungsten's fluorides, which also lack spin–orbit coupling, r²SCAN+rVV10 overbound by a mean 7% (0.9 eV). Removal energies haven't been checked against measurements, and aren't etch rates. They can jump by several eV between coverages, with how well the hole heals. Of about 1,600 whose remaining atoms another calculation also reached, a fifth were over 10% lower with the rest in its lowest known form. RPBE's removal energies can be far below the others'. In one test each on Si, TiN and HfO₂, relaxing the slabs in RPBE at its own volume raised them by 1, 5 and 19% (up to 0.65 eV), which closed under a fifth of that difference. A second search, twice as hard and from another seed, ended over 0.05 eV a cell above or below the first in 3 of 78 plain overlayers, and in 33 of 76 rebuilt layers. Those 33 differed by a median 3% of the mean reaction energy (0.04 eV), and four by over 10%. On the same structures and one k-point, VASP differed from our DFT code by a mean 0.7% in both 173 reaction energies (0.01 eV) and 100 removal energies (0.03 eV). We relaxed four structures on this face again in r²SCAN+rVV10, on a slab with two more free layers. That lowered their mean reaction energies by 1 to 6% (0.06 to 0.30 eV), and moved their changes of the work function by at most 8%. The thicker slab needn't be converged either.", "lowest_structure_in_r²SCAN+rVV10": "The added atoms lie on the surface, and break none of its back bonds.", "reaction_energies_eV (negative is downhill)": [{"reaction": "1/2 H₂(g) → H(surface)", "mean_from_the_starting_surface": {"r²SCAN+rVV10": -0.48, "RPBE": -0.25, "rev-vdW-DF2": -0.34}, "methods_on_its_sign": "they agree, but in r²SCAN+rVV10 the starting surface's own lower form could account for its being downhill"}, {"reaction": "H(g) → H(surface)", "mean_from_the_starting_surface": {"r²SCAN+rVV10": -2.81, "RPBE": -2.54, "rev-vdW-DF2": -2.77}, "methods_on_its_sign": "they agree"}], "taking_off_an_atom": {"about": "The energy to take one atom of the surface into the gas, alone or with ligands from within 5 Å. PET-MAD-S ranked up to 12 unlike atoms that have enough within that reach, mostly with only their own and the nearest others, and DFT relaxed what the easiest of those left behind. That had no further search, so each value is an upper bound on its reaction's energy in this cell. A lone atom was taken from a modified site. Bonds and moves are net changes, since a like atom can drop into the hole. Only these products were tried.", "from_this_surface": [{"leaves_as": "TaH(g)", "its_unpaired_electrons_in_r²SCAN+rVV10": 4, "energy_eV": {"r²SCAN+rVV10": 8.95, "RPBE": 7.76, "rev-vdW-DF2": 9.17}, "methods_on_the_sign": "they agree", "bonds_cut": {"Ta–N": 5}, "its_ligands": "It had 1 of its 1 ligand already.", "atoms_tried": 2, "largest_move_of_the_rest_Å": 0.19}], "from_the_starting_surface": [{"leaves_as": "Ta(g)", "its_unpaired_electrons_in_r²SCAN+rVV10": 3, "energy_eV": {"r²SCAN+rVV10": 9.05, "RPBE": 7.91, "rev-vdW-DF2": 9.18}, "methods_on_the_sign": "they agree", "bonds_cut": {"Ta–N": 5}, "atoms_tried": 1, "largest_move_of_the_rest_Å": 0.29}]}, "the_modified_layer": {"about": "All in r²SCAN+rVV10, as means over each group. For the surface's own atoms, two numbers are the values before and after the modification. Bonds are judged by distance. A back bond joins two of the starting surface's atoms, other than H and terminal groups, and counts as broken once it's 25% longer or another atom has gone into it. ICOHP (more negative for a stronger covalent bond, and not a bond energy) and the bond order ICOBI come from our DFT code's own, still provisional projection, and compare only between bonds of the same elements. Bader's charges are left out where their basins are in doubt. Löwdin's depend on the projection, and show only trends.", "added_atoms": [{"atoms": "1 H, bonded to 1 Ta", "height_over_those_Å": 1.79, "Bader_charge_e": -0.49, "Löwdin_charge_e": -0.27, "H–Ta": {"length_Å": 1.795, "ICOHP_eV": -4.01, "ICOBI": 0.74}}], "lowest_and_highest_added_atom_over_the_starting_top_Å": [1.64, 1.64], "mean_distance_to_the_nearest_like_added_atom_Å": {"H": 8.77}, "the_surface's_atoms": [{"atoms": "1 Ta, bonded to 1 H of the added atoms", "rise_Å": 0.19, "Bader_charge_e": [1.9, 2.04], "change_of_Löwdin_charge_e": -0.03, "back_bonds_an_atom": {"before": 5.0, "kept": 5.0}, "kept_back_bonds": {"to": "N", "length_Å": [2.189, 2.235], "ICOHP_eV": [-4.08, -3.58], "ICOBI": [0.57, 0.485]}}], "broken_back_bonds_in_the_cell": 0}, "levels_eV": {"work_function_before_and_after": {"r²SCAN+rVV10": [3.12, 3.58], "RPBE": [2.94, 3.4], "rev-vdW-DF2": [3.52, 3.93]}, "its_change": {"r²SCAN+rVV10": 0.46, "RPBE": 0.46, "rev-vdW-DF2": 0.42}}, "other_structures": {"others_that_r²SCAN+rVV10_relaxed_to_within_0.01_to_0.2_eV_a_cell": 0, "some_with_other_sites_or_bonds (which needn't be the next lowest)": [{"r²SCAN+rVV10_energy_above_this_one_eV_a_cell": 0.59, "added_atoms": "1 H bonded to 1 N. Broken bonds of the surface's own: 1."}]}, "structure": {"about": "Relaxed in r²SCAN+rVV10, in Cartesian Å, and without its 32 deepest atoms.", "cell": [[8.774, 0.0, 0.0], [0.0, 8.774, 0.0], [0.0, 0.0, 26.0]], "added": ["H 4.34 4.33 10.42"], "others": ["N 2.18 0.02 8.78", "N 0.01 2.18 8.78", "N 6.57 0.01 8.77", "N 0.01 6.57 8.77", "N 4.41 2.16 8.75", "N 2.16 4.41 8.75", "N 6.59 4.40 8.73", "N 4.40 6.59 8.73", "Ta 4.35 4.35 8.63", "Ta 8.76 8.76 8.44", "Ta 4.37 0.00 8.44", "Ta 0.00 4.36 8.44", "Ta 2.21 2.21 8.44", "Ta 6.61 2.21 8.44", "Ta 2.21 6.61 8.44", "Ta 6.61 6.61 8.44", "Ta 4.27 2.32 6.48", "Ta 2.32 4.27 6.48", "Ta 6.66 4.26 6.47", "Ta 4.25 6.66 6.47", "Ta 2.31 8.65 6.46", "Ta 8.65 2.31 6.46", "Ta 6.69 8.65 6.46", "Ta 8.65 6.69 6.46", "N 0.13 0.12 6.39", "N 4.51 0.11 6.39", "N 0.12 4.51 6.39", "N 2.06 2.06 6.38", "N 6.44 6.44 6.38", "N 6.44 2.05 6.38", "N 2.04 6.44 6.38", "N 4.51 4.51 6.34"]}, "run_times": ["r²SCAN+rVV10 relaxation of the starting surface in our DFT code, with other functionals' single points (64 atoms): 1,971 s on 16 vCPUs (AMD EPYC).", "r²SCAN+rVV10 relaxations of a gas in our DFT code, with other functionals' single points, 4 runs (1 to 2 atoms): 29 to 2,436 s each on 8 vCPUs (AMD EPYC).", "relaxations with the treatment undone, on the learned potential PET-MAD-S (1.6): 17 s on 32 vCPUs (Intel Xeon 6975P-C).", "r²SCAN+rVV10 relaxations of the surfaces that products leave behind, in our DFT code, with other functionals' single points, 2 runs (63 atoms): 1,240 to 1,330 s each on 32 vCPUs (AMD EPYC).", "basin hopping on the learned potentials PET-MAD-XS and PET-MAD-S (1.6), 2 runs (65 atoms): 668 to 758 s each on 16 vCPUs (AMD EPYC).", "r²SCAN+rVV10 relaxations of a coverage's candidates in our DFT code, with other functionals' single points (65 atoms): 2,943 s on 32 vCPUs (Intel Xeon).", "relaxations with a learned potential, and not DFT (65 atoms): 1 s on one shared H100.", "a look for atoms to remove, on the learned potential PET-MAD-S (1.6): 19 s on 32 vCPUs (AMD EPYC 9755)."]}